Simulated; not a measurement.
{"guest": "Sb", "face": "Mo(110)", "about": "Sb in place of Mo, from the face inwards. That bears on whether it gathers at the face of a growing film of Mo, or is buried in it. The face was cut from the crystal with a = 3.15 Å.", "method": "Plane-wave PAW DFT in VASP 6.6.1, with its usual datasets at 450 eV. rev-vdW-DF2 made the structures, from the proposals of the learned potential PET-MAD. RPBE, BEEF-vdW and r²SCAN+rVV10 are single points on those, with all lengths scaled to each one's own lattice. The face is an ideal one, in a small cell with no other defect, and energies are electronic unless they say otherwise. The slab is Mo48, 11.1 Å thick with its lowest 16 atoms held, in a cell of 0.56 nm² by 24.6 Å. Its k-mesh is 3×3 for structures and 5×5 for energies, which are extrapolated from a Gaussian smearing of 0.2 eV, and have a dipole correction. The slab's runs have no spin, and each state was tested for a magnet from one start in rev-vdW-DF2. Against rev-vdW-DF2's, lengths are +0.9% in RPBE, +0.6% in BEEF-vdW, +0.0% in r²SCAN+rVV10. The guest is counted from SbH3 less 3/2 H2, in the gas, and the atom that it replaces from solid Mo.", "search": "One Mo atom was replaced in each of 3 of its planes. At each site, PET-MAD relaxed 32 starts up to 1.5 Å off the site, and DFT the lowest one or two that stayed within 2.4 Å of it and left the other atoms on theirs. Any structure in which whole planes of the film had slid was set aside, even if lower, since these values are for the unfaulted film. The guest may be lower between the atoms, on top of the face, or where a neighbour has filled the site, none of which is sought here, and nor is any barrier.", "known_errors": ["Our check against measurements, mostly quoted ones, had only lone atoms in pure metals, with no halogen and only two on a lattice site. It added the interstitials' zero-point energies. For the deepest H's energy against the enthalpy of solution in the bulk, in 14 cases (H), rev-vdW-DF2 was off by a mean 0.11 eV (24% of their mean size), and by 21% in the changes between them, which met our mark. The first figure is 42% in RPBE, 52% in BEEF-vdW and 23% in r²SCAN+rVV10. For the face's state against the deepest, beside the enthalpy of segregation, in 15 cases (C, S, Si and H), rev-vdW-DF2 was off by a mean 0.29 eV (23% of their mean size), and by 56% in the changes between them, which missed our mark. The first figure is 25% in RPBE, 25% in BEEF-vdW and 30% in r²SCAN+rVV10. Those on a lattice site were off by 0.70 eV (50%) and 0.75 eV (79%), against measurements that we had marked beforehand as weak.", "In random samples, the differences between a case's states and tops moved by a mean 0.01 eV (1% of their mean size) and at most 0.10 eV, in 174 cases, with two more k-points each way in rev-vdW-DF2. Lone atoms' formation energies then moved by a mean 0.01 eV (1% of their mean size) and at most 0.14 eV, in 171 cases. The Bader charges' grid wasn't tested.", "Our DFT code, a second code with its own datasets, differed on the energies between states and tops by a mean 0.02 eV (1% of their mean size) and at most 0.14 eV, in 122 cases, and in r²SCAN+rVV10 by a mean 0.02 eV (1% of their mean size) and at most 0.15 eV, in 122 cases. It didn't repeat the formation energies.", "On lattice sites, a larger slab moved those differences in rev-vdW-DF2 by a mean 0.11 eV (13% of their mean size) and at most 0.53 eV, in 18 cases, and the formation energies by a mean 0.09 eV (5% of their mean size) and at most 0.59 eV, in 20 cases.", "Between the atoms, a larger slab moved those differences in rev-vdW-DF2 by a mean 0.08 eV (4% of their mean size) and at most 0.37 eV, in 9 cases, and the formation energies by a mean 0.05 eV (4% of their mean size) and at most 0.20 eV, in 9 cases.", "With three times the starts, on the same potential, 1 of 119 states and 1 of 15 tops were new or over 0.05 eV lower."], "sites": [{"site_under_the_outermost_atoms_Å": 0.0, "the_guest_lies": "in the site", "formation_energy_eV": {"rev-vdW-DF2": -3.34, "RPBE": -2.76, "BEEF-vdW": -3.16, "r²SCAN+rVV10": -3.47, "range": "0.71 eV, 22% of their mean size", "signs": "agree"}, "energy_over_that_at_4.4_Å_eV": {"rev-vdW-DF2": -2.68, "RPBE": -2.6, "BEEF-vdW": -2.58, "r²SCAN+rVV10": -2.78, "range": "0.20 eV, 8% of their mean size", "signs": "agree"}, "in_rev-vdW-DF2": {"move_off_the_site_Å": 0.54, "height_over_the_clean_face's_outermost_atoms_Å": 0.54, "nearest_neighbours_Å": {"Mo": [2.86, 2.86, 2.86, 2.86, 3.1, 3.1, 3.18, 3.18, 3.46, 3.47]}, "bader_charge_e": -0.41, "largest_move_of_a_film_atom_Å": 0.1, "it_and_its_neighbours_Å": "Sb 0.00 0.00 0.54; Mo -0.05 -2.81 -0.02; Mo -2.63 -0.98 -0.02; Mo 2.63 0.98 -0.02; Mo 0.05 2.81 -0.02; Mo 1.29 -0.91 -2.13; Mo -1.29 0.91 -2.13; Mo 2.57 -1.81 0.03; Mo -2.56 1.81 0.03; Mo -1.28 -1.81 -2.13; Mo 1.28 1.81 -2.13"}}, {"site_under_the_outermost_atoms_Å": 2.1, "the_guest_lies": "in the site", "formation_energy_eV": {"rev-vdW-DF2": -0.39, "RPBE": 0.1, "BEEF-vdW": -0.32, "r²SCAN+rVV10": -0.43, "range": "0.53 eV, 171% of their mean size", "signs": "differ"}, "energy_over_that_at_4.4_Å_eV": {"rev-vdW-DF2": 0.26, "RPBE": 0.26, "BEEF-vdW": 0.26, "r²SCAN+rVV10": 0.26, "range": "0.00 eV, 0% of their mean size", "signs": "agree"}, "in_rev-vdW-DF2": {"move_off_the_site_Å": 0.0, "height_over_the_clean_face's_outermost_atoms_Å": -2.12, "nearest_neighbours_Å": {"Mo": [2.77, 2.77, 2.8, 2.8, 2.8, 2.8, 2.8, 2.8, 3.11, 3.11, 3.15, 3.15, 3.16, 3.16]}, "bader_charge_e": -0.28, "largest_move_of_a_film_atom_Å": 0.13, "it_and_its_neighbours_Å": "Sb 0.00 0.00 -2.12; Mo -1.37 0.97 0.07; Mo 1.37 -0.97 0.07; Mo -1.31 0.93 -4.41; Mo 1.31 -0.93 -4.41; Mo 0.02 2.80 -2.10; Mo -2.63 -0.95 -2.10; Mo 2.63 0.95 -2.10; Mo -0.02 -2.80 -2.10; Mo 1.31 1.86 -0.01; Mo -1.31 -1.86 -0.01; Mo -2.57 1.82 -2.10; Mo 2.57 -1.82 -2.10; Mo 1.29 1.83 -4.36; Mo -1.29 -1.83 -4.36"}}, {"site_under_the_outermost_atoms_Å": 4.4, "the_guest_lies": "in the site", "formation_energy_eV": {"rev-vdW-DF2": -0.66, "RPBE": -0.16, "BEEF-vdW": -0.58, "r²SCAN+rVV10": -0.69, "range": "0.53 eV, 101% of their mean size", "signs": "agree"}, "in_rev-vdW-DF2": {"move_off_the_site_Å": 0.0, "height_over_the_clean_face's_outermost_atoms_Å": -4.37, "nearest_neighbours_Å": {"Mo": [2.78, 2.78, 2.79, 2.79, 2.79, 2.79, 2.83, 2.83, 3.14, 3.14, 3.15, 3.15, 3.19, 3.19]}, "bader_charge_e": -0.33, "largest_move_of_a_film_atom_Å": 0.09, "it_and_its_neighbours_Å": "Sb 0.00 0.00 -4.37; Mo -1.32 0.93 -6.64; Mo 1.32 -0.93 -6.64; Mo -2.62 -0.94 -4.35; Mo -0.01 -2.79 -4.35; Mo 0.01 2.79 -4.35; Mo 2.62 0.94 -4.35; Mo -1.31 0.93 -2.04; Mo 1.31 -0.93 -2.04; Mo -1.29 -1.82 -6.58; Mo 1.29 1.82 -6.58; Mo -2.57 1.82 -4.34; Mo 2.57 -1.82 -4.34; Mo -1.29 -1.82 -2.09; Mo 1.29 1.82 -2.09"}}], "run_times": ["rev-vdW-DF2 single points on a crystal at several volumes in VASP (1 atoms): 353 s on 16 vCPUs (AMD EPYC).", "RPBE single points on a crystal at several volumes in VASP (1 atoms): 25 s on 16 vCPUs (AMD EPYC).", "BEEF-vdW single points on a crystal at several volumes in VASP (1 atoms): 420 s on 16 vCPUs (AMD EPYC).", "r²SCAN+rVV10 single points on a crystal at several volumes in VASP (1 atoms): 94 s on 16 vCPUs (AMD EPYC).", "a search with the learned potential PET-MAD, 4 runs (48 atoms): 31 to 45 s each on 16 vCPUs (AMD EPYC, Intel Xeon).", "rev-vdW-DF2 relaxation of a slab in VASP, with the learned potential PET-MAD choosing the steps, 5 runs (48 atoms): 818 to 981 s each on 16 vCPUs (AMD EPYC, Intel Xeon).", "rev-vdW-DF2 single point on a slab in VASP, with Bader's charges by critic2, 4 runs (48 atoms): 750 to 1,016 s each on 16 vCPUs (AMD EPYC, Intel Xeon).", "RPBE, BEEF-vdW and r²SCAN+rVV10 single points on a slab in VASP, 4 runs (48 atoms): 3,206 to 4,160 s each on 16 vCPUs (AMD EPYC, Intel Xeon).", "rev-vdW-DF2 test for spin in VASP, 4 runs (48 atoms): 1,308 to 2,312 s each on 16 vCPUs (AMD EPYC).", "rev-vdW-DF2 relaxation of a molecule, and its single points in four functionals, in VASP, 2 runs (2 to 4 atoms): 132 to 213 s each on 16 vCPUs (AMD EPYC)."]}